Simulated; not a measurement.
{"formula": "GdTa3O9", "space_group": "Pnma", "property": "orbital make-up of the electronic states", "method": {"name": "r²SCAN, with Löwdin's projections of the states", "program": "our DFT code", "known_error": "In our tests on 61 crystals, our DFT code and VASP agreed within 0.05 eV on a centre and 1 point on a share nine times in ten, but another choice of orbitals often changes a share by 10 to 60% of itself, and typically moves a centre by 0.1 eV, or by 0.3 for an early metal's d and 0.7 for a metal's p."}, "notes": ["Our DFT code projects the states on free atoms' orbitals, made orthogonal by Löwdin's method, and our own script averages over energy, so counts and shares are approximate.", "A shell's centre is the mean energy of the middle 80% of its filled states, over all its element's atoms, and its marks are the means around their 10% and 90% points. Its count includes its share of the bonds, so a formally empty shell has one too.", "What a shell has below the lowest energy that is counted, as in the 2s bands of N, O and F, is left out, so its count can be short.", "r²SCAN puts Gd's filled 4f states about 3 eV too high, and its empty ones too low.", "Energies are from the valence-band top, and states are counted down to −12 eV. A shell may have gaps between its marks, so its centre is a mean and needn't be a level. Weight in a distant band can pull a mark far out, and the centre too.", "The shares of the highest filled and the lowest empty state are means over any states that are degenerate with them. Those within 0.3 eV can differ, since a flatter band nearby can outweigh that state.", "The rest of the states lies in shells that aren't named, such as most elements' outer s, or in no orbital, as between the atoms. Most metals' empty p shells aren't projected on, so their neighbours' counts and shares take in part of that weight.", "The d shell of Gd is wide enough to take in part of the neighbours' states, so its weight in the filled states can be too high.", "These states are calculated without spin–orbit coupling, which would split Gd 4f and Ta 5d.", "The remaining notes are on the crystal's structure and ground state.", "In a wide-gap oxide of Ti, V, Nb, Ta, Mo or W, the gap in r²SCAN is typically 0 to 15% below the measured edge of absorption, by our tests.", "r²SCAN can choose the wrong magnetic order, or give one to a crystal that really has none."], "caution": "The crystal's structure or ground state is in some doubt; see the notes after the results.", "values": {"filled_shells": {"Gd 5d": {"electrons_per_atom": 1.1, "centre_eV": -3.19, "lower_mark_eV": -5.3, "upper_mark_eV": -1.2}, "Gd 4f": {"electrons_per_atom": 7.1, "centre_eV": -2.76, "lower_mark_eV": -3.1, "upper_mark_eV": -2.2}, "Ta 5d": {"electrons_per_atom": 2.3, "centre_eV": -4.2, "lower_mark_eV": -5.7, "upper_mark_eV": -1.9}, "O 2p": {"electrons_per_atom": 4.9, "centre_eV": -2.74, "lower_mark_eV": -5.3, "upper_mark_eV": -0.8}}, "shares_within_0.3_eV_of_the_valence_band_top_percent": {"O 2p": 96, "Ta 5d": 2, "the rest": 2}, "shares_within_0.3_eV_of_the_conduction_band_bottom_percent": {"Ta 5d": 89, "O 2p": 8, "Gd 4f": 1, "Gd 5d": 1, "the rest": 2}, "shares_of_the_highest_filled_state_percent": {"O 2p": 97, "Ta 5d": 1, "the rest": 1}, "shares_of_the_lowest_empty_state_percent": {"Ta 5d": 94, "O 2p": 5, "the rest": 1}}, "structure": {"cell": {"a": 6.453, "b": 7.604, "c": 12.496}, "sites": [["Gd", "4c", 0.0561, 0.25, 0.4686], ["Ta", "4a", 0, 0, 0], ["Ta", "8d", 0.204, 0.0024, 0.7133], ["O", "4c", 0.1649, 0.25, 0.6714], ["O", "4c", 0.2997, 0.25, 0.1947], ["O", "4c", 0.4296, 0.25, 0.4735], ["O", "8d", 0.015, 0.0432, 0.8429], ["O", "8d", 0.1047, 0.0333, 0.332], ["O", "8d", 0.207, 0.5298, 0.5376]], "relaxed_in": "r²SCAN", "starting_structure": "a calculated one from the Alexandria database"}, "ground_state": {"method": "r²SCAN", "program": "our DFT code", "energy_above_hull_meV_per_atom": 10, "magnetic_order": "antiferromagnetic", "kind_of_order_is_decided_in_this_method": false}, "notes_on_the_results": {"notes": ["The remaining notes are on the crystal's structure and ground state.", "The crystal lies 10 meV per atom above another structure of this formula, one from the Materials Project in space group P2_1/m.", "The magnetic order is undecided, since the lowest states are too close to rank with confidence."]}, "run_times": {"this_property": ["Our DFT code, r²SCAN single point with density of states (52 atoms, 48 k-points, 360-point k-mesh for the density of states, spin-polarised): 21 min on 16 vCPUs (AMD EPYC)."]}}